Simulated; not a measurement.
{"formula": "Ti3VC4", "space_group": "I4/mmm", "property": "Bader charges", "method": {"name": "r²SCAN, with Bader's analysis of the density", "program": "our DFT code", "known_error": "In our tests on over 100 crystals, our DFT code's and VASP's mean charges of an element differed by 0.01 e in the median, and by about 0.3 e at most, in perchlorates, where our DFT code's match a calculation with all the electrons."}, "notes": ["A Bader charge is not an oxidation state: in a salt it's usually smaller, and in an alloy it also counts how the atoms share the space.", "Our own script averages the atoms' charges, and gives any maximum of the density on a bond between two like atoms of a non-metal or metalloid to those atoms.", "Electrons between the atoms, as in an electride, count as an atom's unless the density has a maximum there."], "caution": "The crystal's structure or ground state is in some doubt; see the notes after the results.", "structure": {"cell": {"a": 4.28, "c": 8.551}, "sites": [["Ti", "2a", 0, 0, 0], ["Ti", "4d", 0, 0.5, 0.25], ["V", "2b", 0, 0, 0.5], ["C", "4c", 0, 0.5, 0], ["C", "4e", 0, 0, 0.2524]], "relaxed_in": "r²SCAN", "starting_structure": "a calculated one from the Alexandria database"}, "values": {"mean_charges_e": {"Ti": 1.78, "V": 1.64, "C": -1.75}, "mean_basin_volumes_Å3": {"Ti": 7.6, "V": 7.9, "C": 11.9}}, "ground_state": {"method": "r²SCAN", "program": "our DFT code", "energy_above_hull_meV_per_atom": 21, "magnetic_order": "none"}, "notes_on_the_results": {"notes": ["The remaining notes are on the crystal's structure and ground state.", "Another structure of this formula, one from Alexandria in space group Cmmm, lies 7 meV per atom below the crystal."]}, "run_times": {"this_property": ["Our DFT code, r²SCAN single point with Bader charges (8 atoms, 1,024 k-points): 15 s on 4 vCPUs (AMD EPYC)."]}}